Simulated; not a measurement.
{"formula": "SrF2", "space_group": "Fm-3m", "property": "relaxed structure and ground state", "method": {"name": "BLYP", "program": "dft", "in_general": "The crystal is relaxed with density functional theory in a plane-wave PAW code, using BLYP, a GGA functional, with spin. DFT starts from a learned potential's guess (PET-MAD or PET-OMat) where that lies near the starting structure, and from the starting structure too where the guess goes far. A few collinear magnetic orders are tried wherever a moment survives, and the relaxation keeps the starting symmetry unless such an order lowers it. All this is at 0 K, for perfectly ordered crystals, without zero-point energy, spin–orbit coupling, a Hubbard U or long-range dispersion forces."}, "values": {"volume_Å3_per_atom": 17.18, "density_g_per_cm3": 4.05, "formation_energy_eV_per_atom": -4.086, "band_gap_eV": 6.72, "least_direct_gap_eV": 6.82, "magnetic_order": "none"}, "structure": {"cell": {"a": 5.908}, "sites": [["Sr", "4a", 0, 0, 0], ["F", "8c", 0.25, 0.25, 0.25]], "relaxed_in": "BLYP", "starting_structure": "a measured one from the Crystallography Open Database", "before_relaxation": {"space_group": "Fm-3m", "cell": {"a": 5.8}, "sites": [["Sr", "4a", 0, 0, 0], ["F", "8c", 0.25, 0.25, 0.25]]}}, "measured": ["Measured at an unlisted temperature: a = 5.800 Å (Wyckoff, Crystal Structures, volume 1, 1963; COD 9009043). The relaxed volume is 5.7% larger."], "notes_on_the_results": {"notes": ["Relaxed SrF₂: space group Fm-3m, 3 atoms in the primitive cell, 17.18 Å³ per atom, 4.05 g/cm³", "Neighbours: Sr has 8 F at 2.56 Å [SrF₈ cube]. F has 4 Sr at 2.56 Å.", "Formation energy: −4.086 eV per atom, from fcc Sr (space group Fm-3m) and F₂ molecules.", "Magnetism: no moments survive from a start with parallel spins.", "Band gap (BLYP): 6.72 eV, indirect, from X to Γ. The least direct gap is 6.82 eV, at Γ."]}, "run_times": {"this_calculation": ["BLYP single point, 2 runs (3 atoms): 1 s (6×6×6 k-mesh, spin-polarised) and 1 s (9×9×9 k-mesh) on 4 vCPUs (Intel Xeon).", "BLYP relaxation (3 atoms, 6×6×6 k-mesh, 5 steps): 2 s on 4 vCPUs (Intel Xeon).", "BLYP single point with band energies, 2 runs (3 atoms, 6×6×6 k-mesh): 1 s (bands at 46 k-points) and 1 s (bands at 6 k-points) on 4 vCPUs (Intel Xeon).", "Together these used 24 vCPU-seconds."]}}